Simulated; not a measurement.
{"formula": "Rb2PaCl7", "space_group": "C2/c", "property": "orbital make-up of the electronic states", "method": {"name": "r²SCAN+rVV10, with Löwdin's projections of the states", "program": "our DFT code", "known_error": "In our tests on 61 crystals, our DFT code and VASP agreed within 0.05 eV on a centre and 1 point on a share nine times in ten, but another choice of orbitals often changes a share by 10 to 60% of itself, and typically moves a centre by 0.1 eV, or by 0.3 for an early metal's d and 0.7 for a metal's p."}, "notes": ["Our DFT code projects the states on free atoms' orbitals, made orthogonal by Löwdin's method, and our own script averages over energy, so counts and shares are approximate.", "A shell's centre is the mean energy of the middle 80% of its filled states, over all its element's atoms, and its marks are the means around their 10% and 90% points. Its count includes its share of the bonds, so a formally empty shell has one too.", "Energies are from the valence-band top, and states are counted down to −12 eV, or −17 for Rb 4p, Pa 6d and Cl 3p. A shell may have gaps between its marks, so its centre is a mean and needn't be a level. Weight in a distant band can pull a mark far out, and the centre too.", "In reality the 5f states of Pa are much changed by spin–orbit coupling and by correlation, which are left out, so their figures are only a rough guide.", "The shares of the highest filled and the lowest empty state are means over any states that are degenerate with them. Those within 0.3 eV can differ, since a flatter band nearby can outweigh that state.", "The rest of the states lies in shells that aren't named, such as most elements' outer s, or in no orbital, as between the atoms. Most metals' empty p shells aren't projected on, so their neighbours' counts and shares take in part of that weight.", "The d shell of Pa is wide enough to take in part of the neighbours' states, so its weight in the filled states can be too high.", "These states are calculated without spin–orbit coupling, which would split Rb 4p.", "The remaining notes are on the crystal's structure and ground state.", "Few compounds of Pa have been made, so a missing competing phase is likelier than usual.", "Where empty 5f levels set the gap, that in r²SCAN+rVV10 can be far narrower than a hybrid functional's, and we haven't tested it against measurement.", "With spin–orbit coupling a gap in r²SCAN+rVV10 is usually too narrow, so it needn't be nearer the real one than the gap without."], "caution": "The crystal's structure or ground state is in some doubt; see the notes after the results.", "structure": {"cell": {"a": 17.499, "b": 8.408, "c": 10.821, "beta": 134.19}, "sites": [["Rb", "8f", 0.168, -0.0182, 0.2128], ["Pa", "4e", 0, 0.5672, 0.25], ["Cl", "4e", 0, 0.8973, 0.25], ["Cl", "8f", 0.0834, 0.3414, 0.0544], ["Cl", "8f", 0.119, 0.3169, 0.4417], ["Cl", "8f", 0.1793, 0.3749, 0.8422]], "relaxed_in": "r²SCAN+rVV10", "starting_structure": "a calculated one from the Alexandria database"}, "values": {"filled_shells": {"Rb 4p": {"electrons_per_atom": 6.0, "centre_eV": -8.79, "lower_mark_eV": -8.9, "upper_mark_eV": -8.7}, "Pa 6d": {"electrons_per_atom": 2.5, "centre_eV": null, "lower_mark_eV": null, "upper_mark_eV": -2.1}, "Pa 5f": {"electrons_per_atom": 1.5, "centre_eV": -1.49, "lower_mark_eV": -2.3, "upper_mark_eV": -0.7}, "Cl 3p": {"electrons_per_atom": 5.4, "centre_eV": -1.56, "lower_mark_eV": -3.0, "upper_mark_eV": -0.4}}, "shares_within_0.3_eV_of_the_valence_band_top_percent": {"Cl 3p": 98, "Pa 5f": 1, "the rest": 1}, "shares_within_0.3_eV_of_the_conduction_band_bottom_percent": {"Pa 5f": 89, "Cl 3p": 9, "Pa 6d": 1, "the rest": 2}, "shares_of_the_highest_filled_state_percent": {"Cl 3p": 98, "Pa 5f": 1, "the rest": 1}, "shares_of_the_lowest_empty_state_percent": {"Pa 5f": 92, "Cl 3p": 6, "the rest": 2}}, "ground_state": {"method": "r²SCAN+rVV10", "program": "our DFT code", "energy_above_hull_meV_per_atom": 13, "magnetic_order": "none"}, "notes_on_the_results": {"notes": ["Part of Pa 6d lies far down, among the s bands, which pull its lower mark down to −13.9 eV, and can pull its centre too, which comes out at −5.02 eV, so neither is given as a value.", "The highest energy at which Rb 4p holds most of the states is −8.68 eV, and the next band begins 5.30 eV above that.", "The remaining notes are on the crystal's structure and ground state.", "The crystal's relaxation moved far from the starting structure."]}, "run_times": {"this_property": ["Our DFT code, r²SCAN+rVV10 single point with density of states (20 atoms, 4×4×4 k-mesh, 8×8×8 k-mesh for the density of states): 2.4 min on 16 vCPUs (Intel Xeon)."]}}